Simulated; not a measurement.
{"pair": "Hf–Hg", "atomic_numbers": [72, 80], "series": ["Short-range repulsion between Hf and another atom", "Short-range repulsion between Hg and another atom"], "about": "The energy of two neutral atoms as they're pushed together, over that of the separate atoms in the same method. It sets how an ion scatters and slows in plasma etching, sputtering and implantation. Each value is that of the lowest electronic state found with the nuclei at rest. A real collision can be too fast to stay in that state, and can eject electrons, and in a solid the neighbours change the last few eV.", "method": "All-electron calculations in PySCF, spin-unrestricted, with scalar relativity (spin-free X2C), Gaussian nuclei, density fitting and no spin–orbit coupling. The basis is Dyall's uncontracted all-electron triple-zeta one, to which we added even-tempered diffuse functions, and d and f functions in its gaps. It has no counterpoise correction. Of the functionals, r²SCAN is the main one, and only ωB97M-V has a term for dispersion.", "search": "At each distance r²SCAN searched the spins and the numbers of filled σ, π, δ and φ orbitals, in the like double-zeta basis, with real orbitals and the symmetry C2v. It moved one electron at a time, tried the neighbouring distances' configurations and orbitals, and tried opposite spins on the two atoms. The other methods ranked up to twelve of its configurations within 2 eV of its lowest, in that basis. Its own lowest few and each of theirs were then run in the triple-zeta basis, where each method gives its lowest. They all start from r²SCAN's orbitals, so they can miss a state that it puts higher or lacks, as where Hartree–Fock would part the two spins further, or slide into another of the same symmetry. No solution's stability was tested, so one may be a saddle point, and too high. For each free atom, up to eight within 2 eV were run in every method. A d-block atom was also run from every high-spin filling of its s and d orbitals, and of their hybrids. Under about 100 eV, Hartree–Fock then made a like search of its own for the pair, and gives the lower of its two results. MP2 and CCSD(T) weren't run on that search's states.", "correlated_methods": "CCSD(T) is unrestricted MP2 in the triple-zeta basis, plus the difference between CCSD(T) and MP2 in the double-zeta one, without its highest empty orbitals. For the pair it's the lowest over the configurations that are lowest in r²SCAN, ωB97M-V or MP2. A run with an amplitude over 0.6 has broken down, and isn't counted, for the pair or for an atom. CCSD(T) also needs the same Hartree–Fock determinant in both bases. So under 100 eV it isn't given where a jump in the difference between their MP2 correlation energies suggests otherwise, as at about 0.2% of points. MP2 and CCSD(T) correlate the outer 36 of the 152 electrons, and are given only at distances where a gap still lies between those and the rest. In MP2 tests of four heavy pairs that freeze shallow shells, that raised the repulsion by up to 4% at 20 to 110 eV, and by up to 16% at a few eV.", "formulas": "ZBL, Kr–C and Molière aren't calculations of this pair. They're the general screened Coulomb formulas that simulators of sputtering and implantation use, with the last two on Firsov's screening length, as in SDTrimSP's manual (Mutzke et al., report IPP 2019-02).", "numerical_checks": "A sample of 89 pairs was searched again, about twice as widely. Atoms with open d shells are the hardest to search, and there is one such atom in 39 of those pairs, and two in 14. Of the sample's 1845 distances, the second search was over 0.05 eV lower at 5 (at worst by 0.08 eV, for Mg–La at 2.2 Å, or 4% of its energy of 2.11 eV), and the first at 4 (at worst by 0.12 eV, for Br–Zr at 2 Å, or 7.1% of its energy of -1.67 eV). At 24 test geometries of 12 pairs, a much finer grid, exact integrals on the same density, and dropping fewer nearly dependent functions each moved r²SCAN's repulsion by at most 0.004 eV, and at most 0.7%.", "lab_check": "This sort of pair hasn't been checked against measurements, which we have only for pairs of noble gases. Pairs of noble gases missed our check against 26 curves of 14 pairs, which were fitted to the scattering of fast beams between 1954 and 1974, and mostly come from one review (Leonas, Sov. Phys. Usp. 15, 266 (1973)). At the middles of those curves, from 0.4 to 78 eV, r²SCAN's closest approach is off by a mean 5.4% (the mark was 5%, the signed mean is +3.7% and the worst 13%), CCSD(T)'s by 5.4% and the ZBL formula's by 9.7%. In its changes between pairs, of a mean 0.61 Å, r²SCAN is off by 21% (the mark was a third), with the right sign in 219 of the 222 over 0.1 Å.", "doubts": ["All the methods lack spin–orbit coupling, which is strong in Hf. In rough tests of six pairs with W, Pt, Pb or Bi (smeared r²SCAN without spin, in the double-zeta basis), it raised the repulsion by 8 to 48% at 2 to 5 eV, and moved it by up to 5% near 35 eV, and by at most 0.6% over 200 eV. So the last few eV are probably too low, and the free atom's spin needn't be the real one's."], "free_atoms_in_r²SCAN": {"Hf": {"spin": 2, "highest_filled_level_eV": -3.78}, "Hg": {"spin": 0, "highest_filled_level_eV": -7.01}}, "energies_eV": [{"distance_Å": 0.45, "r²SCAN": 7617.3, "LDA": 7599.4, "PBE0": 7611.6, "ωB97M-V": 7616.2, "Hartree–Fock": 7618.4, "ZBL": 8875.3, "Kr–C": 7277.6, "Molière": 9341.3}, {"distance_Å": 0.5, "r²SCAN": 5353.6, "LDA": 5338.7, "PBE0": 5349.7, "ωB97M-V": 5353.2, "Hartree–Fock": 5356.1, "ZBL": 6355.3, "Kr–C": 5126.2, "Molière": 6764.1}, {"distance_Å": 0.6, "r²SCAN": 2719.2, "LDA": 2709.7, "PBE0": 2716.7, "ωB97M-V": 2719.0, "Hartree–Fock": 2717.2, "ZBL": 3435.7, "Kr–C": 2683.3, "Molière": 3658.5}, {"distance_Å": 0.7, "r²SCAN": 1495.7, "LDA": 1488.7, "PBE0": 1494.3, "ωB97M-V": 1496.0, "Hartree–Fock": 1495.4, "ZBL": 1958.7, "Kr–C": 1480.4, "Molière": 2038.0}, {"distance_Å": 0.8, "r²SCAN": 860.4, "LDA": 855.1, "PBE0": 859.8, "ωB97M-V": 861.2, "Hartree–Fock": 861.5, "ZBL": 1162.4, "Kr–C": 847.2, "Molière": 1159.3}, {"distance_Å": 0.9, "r²SCAN": 511.7, "LDA": 507.8, "PBE0": 511.6, "ωB97M-V": 512.8, "Hartree–Fock": 513.7, "MP2": 510.7, "CCSD(T)": 512.6, "ZBL": 712.6, "Kr–C": 497.5, "Molière": 670.0}, {"distance_Å": 1.0, "r²SCAN": 313.9, "LDA": 310.8, "PBE0": 314.1, "ωB97M-V": 315.2, "Hartree–Fock": 316.3, "MP2": 312.8, "CCSD(T)": 314.9, "ZBL": 449.1, "Kr–C": 297.6, "Molière": 392.1}, {"distance_Å": 1.1, "r²SCAN": 197.6, "LDA": 195.1, "PBE0": 198.0, "ωB97M-V": 198.8, "Hartree–Fock": 200.2, "MP2": 196.7, "CCSD(T)": 198.5, "ZBL": 290.1, "Kr–C": 180.5, "Molière": 231.8}, {"distance_Å": 1.2, "r²SCAN": 126.9, "LDA": 124.8, "PBE0": 127.3, "ωB97M-V": 128.1, "Hartree–Fock": 129.6, "MP2": 126.2, "CCSD(T)": 127.9, "ZBL": 191.5, "Kr–C": 110.7, "Molière": 138.1}, {"distance_Å": 1.3, "r²SCAN": 82.8, "LDA": 80.93, "PBE0": 83.26, "ωB97M-V": 83.95, "Hartree–Fock": 85.53, "MP2": 82.27, "CCSD(T)": 83.83, "ZBL": 129.0, "Kr–C": 68.41, "Molière": 82.91}, {"distance_Å": 1.4, "r²SCAN": 54.68, "LDA": 53.05, "PBE0": 55.18, "ωB97M-V": 55.81, "Hartree–Fock": 57.43, "MP2": 54.29, "CCSD(T)": 55.75, "ZBL": 88.47, "Kr–C": 42.57, "Molière": 50.06}, {"distance_Å": 1.5, "r²SCAN": 36.47, "LDA": 35.04, "PBE0": 36.98, "ωB97M-V": 37.58, "Hartree–Fock": 39.19, "MP2": 36.2, "CCSD(T)": 37.55, "ZBL": 61.65, "Kr–C": 26.65, "Molière": 30.38}, {"distance_Å": 1.6, "r²SCAN": 24.47, "LDA": 23.23, "PBE0": 25.0, "ωB97M-V": 25.57, "Hartree–Fock": 27.13, "MP2": 24.35, "CCSD(T)": 25.59, "ZBL": 43.57, "Kr–C": 16.76, "Molière": 18.52}, {"distance_Å": 1.8, "r²SCAN": 11.04, "LDA": 9.781, "PBE0": 11.56, "ωB97M-V": 11.78, "Hartree–Fock": 13.45, "MP2": 10.91, "CCSD(T)": 11.76, "ZBL": 22.55, "Kr–C": 6.704, "Molière": 6.959}, {"distance_Å": 2.0, "r²SCAN": 4.83, "LDA": 3.633, "PBE0": 5.084, "ωB97M-V": 5.266, "Hartree–Fock": 6.873, "MP2": 4.579, "CCSD(T)": 5.23, "ZBL": 12.11, "Kr–C": 2.717, "Molière": 2.648}, {"distance_Å": 2.2, "r²SCAN": 1.801, "LDA": 0.864, "PBE0": 2.014, "ωB97M-V": 2.169, "Hartree–Fock": 3.57, "MP2": 1.64, "CCSD(T)": 2.106, "ZBL": 6.687, "Kr–C": 1.112, "Molière": 1.018}, {"distance_Å": 2.4, "r²SCAN": 0.425, "LDA": -0.304, "PBE0": 0.602, "ωB97M-V": 0.734, "Hartree–Fock": 1.933, "MP2": 0.371, "CCSD(T)": 0.678, "ZBL": 3.766, "Kr–C": 0.459, "Molière": 0.394}, {"distance_Å": 2.6, "r²SCAN": -0.148, "LDA": -0.714, "PBE0": 0.001, "ωB97M-V": 0.111, "Hartree–Fock": 1.095, "MP2": -0.132, "CCSD(T)": 0.076, "ZBL": 2.152, "Kr–C": 0.191, "Molière": 0.154}, {"distance_Å": 2.8, "r²SCAN": -0.337, "LDA": -0.777, "PBE0": -0.213, "ωB97M-V": -0.126, "Hartree–Fock": 0.651, "MP2": -0.287, "CCSD(T)": -0.137, "ZBL": 1.243, "Kr–C": 0.08, "Molière": 0.06}], "closest_approach": {"about": "The turning point of a head-on collision with that energy in the centre-of-mass frame, by interpolating each method's energies.", "values": [{"energy_eV": 1, "distance_Å": {"r²SCAN": 2.295, "LDA": 2.185, "PBE0": 2.325, "ωB97M-V": 2.348, "Hartree–Fock": 2.634, "MP2": 2.279, "CCSD(T)": 2.338, "ZBL": 2.88, "Kr–C": 2.224, "Molière": 2.204}, "formulas'_errors_in_%_of_r²SCAN's_distance": {"ZBL": 25.5, "Kr–C": -3.1, "Molière": -4.0}, "of_the_methods_but_Hartree–Fock": {"spread_in_%_of_r²SCAN's_distance": 7.1, "against_ZBL": "all stop the atoms closer together"}}, {"energy_eV": 3, "distance_Å": {"r²SCAN": 2.102, "LDA": 2.034, "PBE0": 2.118, "ωB97M-V": 2.13, "Hartree–Fock": 2.255, "MP2": 2.087, "CCSD(T)": 2.126, "ZBL": 2.481, "Kr–C": 1.978, "Molière": 1.974}, "formulas'_errors_in_%_of_r²SCAN's_distance": {"ZBL": 18.0, "Kr–C": -5.9, "Molière": -6.1}, "of_the_methods_but_Hartree–Fock": {"spread_in_%_of_r²SCAN's_distance": 4.6, "against_ZBL": "all stop the atoms closer together"}}, {"energy_eV": 10, "distance_Å": {"r²SCAN": 1.825, "LDA": 1.795, "PBE0": 1.837, "ωB97M-V": 1.842, "Hartree–Fock": 1.887, "MP2": 1.821, "CCSD(T)": 1.841, "ZBL": 2.064, "Kr–C": 1.712, "Molière": 1.726}, "formulas'_errors_in_%_of_r²SCAN's_distance": {"ZBL": 13.1, "Kr–C": -6.2, "Molière": -5.4}, "of_the_methods_but_Hartree–Fock": {"spread_in_%_of_r²SCAN's_distance": 2.6, "against_ZBL": "all stop the atoms closer together"}}, {"energy_eV": 30, "distance_Å": {"r²SCAN": 1.549, "LDA": 1.538, "PBE0": 1.553, "ωB97M-V": 1.559, "Hartree–Fock": 1.572, "MP2": 1.547, "CCSD(T)": 1.559, "ZBL": 1.712, "Kr–C": 1.475, "Molière": 1.503}, "formulas'_errors_in_%_of_r²SCAN's_distance": {"ZBL": 10.5, "Kr–C": -4.8, "Molière": -3.0}, "of_the_methods_but_Hartree–Fock": {"spread_in_%_of_r²SCAN's_distance": 1.3, "against_ZBL": "all stop the atoms closer together"}}, {"energy_eV": 100, "distance_Å": {"r²SCAN": 1.255, "LDA": 1.251, "PBE0": 1.256, "ωB97M-V": 1.258, "Hartree–Fock": 1.262, "MP2": 1.254, "CCSD(T)": 1.258, "ZBL": 1.367, "Kr–C": 1.221, "Molière": 1.263}, "formulas'_errors_in_%_of_r²SCAN's_distance": {"ZBL": 8.9, "Kr–C": -2.7, "Molière": 0.6}, "of_the_methods_but_Hartree–Fock": {"spread_in_%_of_r²SCAN's_distance": 0.6, "against_ZBL": "all stop the atoms closer together"}}, {"energy_eV": 300, "distance_Å": {"r²SCAN": 1.01, "LDA": 1.007, "PBE0": 1.01, "ωB97M-V": 1.01, "Hartree–Fock": 1.011, "MP2": 1.009, "CCSD(T)": 1.01, "ZBL": 1.092, "Kr–C": 0.998, "Molière": 1.051}, "formulas'_errors_in_%_of_r²SCAN's_distance": {"ZBL": 8.2, "Kr–C": -1.1, "Molière": 4.1}, "of_the_methods_but_Hartree–Fock": {"spread_in_%_of_r²SCAN's_distance": 0.3, "against_ZBL": "all stop the atoms closer together"}}, {"energy_eV": 1000, "distance_Å": {"r²SCAN": 0.772, "LDA": 0.771, "PBE0": 0.772, "ωB97M-V": 0.772, "Hartree–Fock": 0.772, "ZBL": 0.83, "Kr–C": 0.77, "Molière": 0.827}, "formulas'_errors_in_%_of_r²SCAN's_distance": {"ZBL": 7.5, "Kr–C": -0.3, "Molière": 7.1}, "of_the_methods_but_Hartree–Fock": {"spread_in_%_of_r²SCAN's_distance": 0.2, "against_ZBL": "all stop the atoms closer together"}}, {"energy_eV": 3000, "distance_Å": {"r²SCAN": 0.585, "LDA": 0.584, "PBE0": 0.585, "ωB97M-V": 0.585, "Hartree–Fock": 0.585, "ZBL": 0.623, "Kr–C": 0.582, "Molière": 0.633}, "formulas'_errors_in_%_of_r²SCAN's_distance": {"ZBL": 6.6, "Kr–C": -0.4, "Molière": 8.3}, "of_the_methods_but_Hartree–Fock": {"spread_in_%_of_r²SCAN's_distance": 0.1, "against_ZBL": "all stop the atoms closer together"}}]}, "momentum_transfer_cross_section": {"about": "The classical scattering integral of 1 − cos θ over the impact area, at that energy in the centre-of-mass frame, by our own quadrature. A calculated curve counts only where it's positive, so the pair's attraction is left out. The nuclear stopping is the energy that the moving atom loses to one at rest, integrated over the impact area, and so is that area times half its loss in a head-on collision. It's for the elements' mean masses, and leaves out electronic stopping.", "values": [{"energy_eV": 100, "area_Å²": {"r²SCAN": 5.63, "LDA": 5.59, "PBE0": 5.64, "ωB97M-V": 5.66, "MP2": 5.62, "CCSD(T)": 5.66, "ZBL": 6.69, "Kr–C": 5.23, "Molière": 5.54}, "formulas'_errors_in_%_of_r²SCAN's_area": {"ZBL": 18.9, "Kr–C": -7.1, "Molière": -1.6}, "nuclear_stopping": {"Hf on Hg": {"energy_in_the_laboratory_eV": 189, "eV_Å²": {"r²SCAN": 530.0, "ZBL": 630.0}}, "Hg on Hf": {"energy_in_the_laboratory_eV": 212, "eV_Å²": {"r²SCAN": 596.0, "ZBL": 708.0}}}}, {"energy_eV": 300, "area_Å²": {"r²SCAN": 3.7, "LDA": 3.69, "PBE0": 3.7, "ωB97M-V": 3.71, "MP2": 3.69, "CCSD(T)": 3.71, "ZBL": 4.33, "Kr–C": 3.58, "Molière": 3.91}, "formulas'_errors_in_%_of_r²SCAN's_area": {"ZBL": 17.1, "Kr–C": -3.4, "Molière": 5.6}, "nuclear_stopping": {"Hf on Hg": {"energy_in_the_laboratory_eV": 567, "eV_Å²": {"r²SCAN": 1050.0, "ZBL": 1220.0}}, "Hg on Hf": {"energy_in_the_laboratory_eV": 637, "eV_Å²": {"r²SCAN": 1170.0, "ZBL": 1380.0}}}}, {"energy_eV": 1000, "area_Å²": {"r²SCAN": 2.21, "LDA": 2.2, "PBE0": 2.21, "ωB97M-V": 2.21, "ZBL": 2.56, "Kr–C": 2.19, "Molière": 2.49}, "formulas'_errors_in_%_of_r²SCAN's_area": {"ZBL": 16.0, "Kr–C": -0.8, "Molière": 12.8}, "nuclear_stopping": {"Hf on Hg": {"energy_in_the_laboratory_eV": 1890, "eV_Å²": {"r²SCAN": 2080.0, "ZBL": 2410.0}}, "Hg on Hf": {"energy_in_the_laboratory_eV": 2124, "eV_Å²": {"r²SCAN": 2340.0, "ZBL": 2710.0}}}}, {"energy_eV": 3000, "area_Å²": {"r²SCAN": 1.3, "LDA": 1.3, "PBE0": 1.3, "ωB97M-V": 1.3, "ZBL": 1.49, "Kr–C": 1.3, "Molière": 1.52}, "formulas'_errors_in_%_of_r²SCAN's_area": {"ZBL": 14.6, "Kr–C": -0.4, "Molière": 17.1}, "nuclear_stopping": {"Hf on Hg": {"energy_in_the_laboratory_eV": 5669, "eV_Å²": {"r²SCAN": 3680.0, "ZBL": 4210.0}}, "Hg on Hf": {"energy_in_the_laboratory_eV": 6371, "eV_Å²": {"r²SCAN": 4130.0, "ZBL": 4730.0}}}}]}, "electronic_states": {"about": "In r²SCAN. The screening is the energy as a share of the bare nuclei's repulsion. The spin is the excess of electrons with one spin over those with the other, or 2S. Where S² is well over S(S + 1), the determinant mixes several spin states, and its spin needn't be the true ground state's. Other methods' spins are given where their lowest configuration's differs. A dipole is positive if the second atom's end is. The next configuration's energy is over the lowest's, and is given only where one that was run lies within 1 eV. It has to differ in its numbers of σ, π, δ or φ electrons, or of doubly filled orbitals.", "values": [{"distance_Å": 0.45, "screening": 0.0413, "electrons": "50 σ, 64 π, 30 δ, 8 φ", "spin": 2, "S²": 2.03, "highest_filled_level_eV": -3.7, "dipole_D": -2.49, "next_configuration_eV": 0.05, "starts_tried": 19}, {"distance_Å": 0.5, "screening": 0.0323, "electrons": "51 σ, 64 π, 29 δ, 8 φ", "spin": 2, "S²": 2.0, "highest_filled_level_eV": -3.55, "dipole_D": -3.13, "next_configuration_eV": 0.82, "starts_tried": 21}, {"distance_Å": 0.6, "screening": 0.0197, "electrons": "51 σ, 64 π, 29 δ, 8 φ", "spin": 2, "S²": 2.01, "highest_filled_level_eV": -3.61, "dipole_D": -3.87, "spin_in_other_methods": {"LDA": 0, "ωB97M-V": 0}, "next_configuration_eV": 0.39, "starts_tried": 22}, {"distance_Å": 0.7, "screening": 0.0126, "electrons": "51 σ, 64 π, 29 δ, 8 φ", "spin": 2, "S²": 2.01, "highest_filled_level_eV": -3.81, "dipole_D": -4.91, "spin_in_other_methods": {"LDA": 0, "ωB97M-V": 0, "Hartree–Fock": 4}, "next_configuration_eV": 0.09, "starts_tried": 20}, {"distance_Å": 0.8, "screening": 0.0083, "electrons": "52 σ, 63 π, 29 δ, 8 φ", "spin": 2, "S²": 2.01, "highest_filled_level_eV": -4.3, "dipole_D": -5.1, "spin_in_other_methods": {"Hartree–Fock": 4}, "next_configuration_eV": 0.06, "starts_tried": 22}, {"distance_Å": 0.9, "screening": 0.00555, "electrons": "53 σ, 62 π, 29 δ, 8 φ", "spin": 4, "S²": 6.01, "highest_filled_level_eV": -3.98, "dipole_D": -2.03, "spin_in_other_methods": {"ωB97M-V": 2}, "next_configuration_eV": 0.11, "starts_tried": 28}, {"distance_Å": 1.0, "screening": 0.00378, "electrons": "53 σ, 62 π, 29 δ, 8 φ", "spin": 4, "S²": 6.01, "highest_filled_level_eV": -4.12, "dipole_D": -1.79, "next_configuration_eV": 0.19, "starts_tried": 23}, {"distance_Å": 1.1, "screening": 0.00262, "electrons": "53 σ, 62 π, 29 δ, 8 φ", "spin": 4, "S²": 6.01, "highest_filled_level_eV": -4.41, "dipole_D": -1.5, "next_configuration_eV": 0.33, "starts_tried": 23}, {"distance_Å": 1.2, "screening": 0.00184, "electrons": "53 σ, 62 π, 29 δ, 8 φ", "spin": 4, "S²": 6.01, "highest_filled_level_eV": -4.65, "dipole_D": -1.84, "next_configuration_eV": 0.56, "starts_tried": 18}, {"distance_Å": 1.3, "screening": 0.0013, "electrons": "53 σ, 62 π, 29 δ, 8 φ", "spin": 4, "S²": 6.01, "highest_filled_level_eV": -4.81, "dipole_D": -2.5, "next_configuration_eV": 0.82, "starts_tried": 18}, {"distance_Å": 1.4, "screening": 0.000923, "electrons": "53 σ, 62 π, 29 δ, 8 φ", "spin": 4, "S²": 6.01, "highest_filled_level_eV": -4.6, "dipole_D": -3.08, "next_configuration_eV": 0.85, "starts_tried": 18}, {"distance_Å": 1.5, "screening": 0.000659, "electrons": "53 σ, 62 π, 29 δ, 8 φ", "spin": 4, "S²": 6.01, "highest_filled_level_eV": -4.31, "dipole_D": -3.49, "next_configuration_eV": 0.64, "starts_tried": 17}, {"distance_Å": 1.6, "screening": 0.000472, "electrons": "53 σ, 62 π, 29 δ, 8 φ", "spin": 4, "S²": 6.01, "highest_filled_level_eV": -4.07, "dipole_D": -3.63, "next_configuration_eV": 0.63, "starts_tried": 17}, {"distance_Å": 1.8, "screening": 0.00024, "electrons": "53 σ, 62 π, 29 δ, 8 φ", "spin": 4, "S²": 6.01, "highest_filled_level_eV": -3.79, "dipole_D": -3.2, "spin_in_other_methods": {"LDA": 2, "ωB97M-V": 2, "MP2": 2, "CCSD(T)": 2}, "next_configuration_eV": 0.26, "starts_tried": 23}, {"distance_Å": 2.0, "screening": 0.000116, "electrons": "53 σ, 62 π, 29 δ, 8 φ", "spin": 4, "S²": 6.01, "highest_filled_level_eV": -3.64, "dipole_D": -2.53, "spin_in_other_methods": {"LDA": 2, "PBE0": 2, "ωB97M-V": 2, "MP2": 2, "CCSD(T)": 2}, "next_configuration_eV": 0.0, "starts_tried": 23}, {"distance_Å": 2.2, "screening": 4.78e-05, "electrons": "54 σ, 62 π, 28 δ, 8 φ", "spin": 2, "S²": 2.14, "highest_filled_level_eV": -4.22, "dipole_D": -0.59, "spin_in_other_methods": {"Hartree–Fock": 4}, "next_configuration_eV": 0.16, "starts_tried": 23}, {"distance_Å": 2.4, "screening": 1.23e-05, "electrons": "54 σ, 62 π, 28 δ, 8 φ", "spin": 2, "S²": 2.15, "highest_filled_level_eV": -4.16, "dipole_D": -0.38, "spin_in_other_methods": {"Hartree–Fock": 4}, "next_configuration_eV": 0.26, "starts_tried": 23}, {"distance_Å": 2.6, "screening": -4.63e-06, "electrons": "54 σ, 62 π, 28 δ, 8 φ", "spin": 2, "S²": 2.15, "highest_filled_level_eV": -4.08, "dipole_D": -0.28, "next_configuration_eV": 0.19, "starts_tried": 24}, {"distance_Å": 2.8, "screening": -1.14e-05, "electrons": "54 σ, 62 π, 28 δ, 8 φ", "spin": 2, "S²": 2.14, "highest_filled_level_eV": -4.01, "dipole_D": -0.23, "next_configuration_eV": 0.13, "starts_tried": 17}]}, "convergence_with_the_basis": [{"distance_Å": 0.6, "r²SCAN_eV": {"double_zeta": 2750.3, "triple_zeta": 2719.2, "quadruple_zeta": 2712.5}, "triple_over_quadruple_in_%": 0.2}, {"distance_Å": 1.0, "r²SCAN_eV": {"double_zeta": 321.7, "triple_zeta": 313.9, "quadruple_zeta": 310.9}, "triple_over_quadruple_in_%": 0.9}, {"distance_Å": 1.6, "r²SCAN_eV": {"double_zeta": 25.01, "triple_zeta": 24.47, "quadruple_zeta": 24.2}, "triple_over_quadruple_in_%": 1.1}, {"distance_Å": 2.2, "r²SCAN_eV": {"double_zeta": 1.848, "triple_zeta": 1.801, "quadruple_zeta": 1.792}, "triple_over_quadruple_in_%": 0.5}], "against_VASP": {"about": "How close VASP's PAW files can come. These are other runs than those above: r²SCAN without spin and with Fermi smearing of 0.3 eV, for the pair and its atoms, so that both codes treat spin and occupations alike. The values are free energies. VASP had its PBE-made files, a cubic box of 11 Å and the stated cutoff. Its error is against PySCF with all electrons, and includes those of its frozen cores, its overlapping spheres, its cutoff and its box, and that of PySCF's basis. The box's reached 3.5% in tests with Cs, at 3 eV. VASP's error is given as a percentage only where the all-electron repulsion is over 3 eV. A null is a run that didn't converge or finish, as VASP's may not where its spheres overlap far.", "values": [{"distance_Å": 1.2, "all_electrons_eV": 127.1, "VASP_eV": {"Hf and Hg at 400 eV": 49.62, "Hf_pv and Hg at 400 eV": 107.2, "Hf_sv_GW and Hg_sv_GW at 900 eV": 135.6}, "error_in_%": {"Hf and Hg at 400 eV": -61.0, "Hf_pv and Hg at 400 eV": -15.7, "Hf_sv_GW and Hg_sv_GW at 900 eV": 6.7}}, {"distance_Å": 1.3, "all_electrons_eV": 83.06, "VASP_eV": {"Hf and Hg at 400 eV": 36.18, "Hf_pv and Hg at 400 eV": 74.39, "Hf_sv_GW and Hg_sv_GW at 900 eV": 89.05}, "error_in_%": {"Hf and Hg at 400 eV": -56.4, "Hf_pv and Hg at 400 eV": -10.4, "Hf_sv_GW and Hg_sv_GW at 900 eV": 7.2}}, {"distance_Å": 1.4, "all_electrons_eV": 54.89, "VASP_eV": {"Hf and Hg at 400 eV": 26.84, "Hf_pv and Hg at 400 eV": 51.75, "Hf_sv_GW and Hg_sv_GW at 900 eV": 58.45}, "error_in_%": {"Hf and Hg at 400 eV": -51.1, "Hf_pv and Hg at 400 eV": -5.7, "Hf_sv_GW and Hg_sv_GW at 900 eV": 6.5}}, {"distance_Å": 1.5, "all_electrons_eV": 36.53, "VASP_eV": {"Hf and Hg at 400 eV": 19.99, "Hf_pv and Hg at 400 eV": 35.69, "Hf_sv_GW and Hg_sv_GW at 900 eV": 38.47}, "error_in_%": {"Hf and Hg at 400 eV": -45.3, "Hf_pv and Hg at 400 eV": -2.3, "Hf_sv_GW and Hg_sv_GW at 900 eV": 5.3}}, {"distance_Å": 1.6, "all_electrons_eV": 24.38, "VASP_eV": {"Hf and Hg at 400 eV": 14.86, "Hf_pv and Hg at 400 eV": 24.32, "Hf_sv_GW and Hg_sv_GW at 900 eV": 25.4}, "error_in_%": {"Hf and Hg at 400 eV": -39.1, "Hf_pv and Hg at 400 eV": -0.3, "Hf_sv_GW and Hg_sv_GW at 900 eV": 4.2}}, {"distance_Å": 1.8, "all_electrons_eV": 10.74, "VASP_eV": {"Hf and Hg at 400 eV": 7.864, "Hf_pv and Hg at 400 eV": 10.86, "Hf_sv_GW and Hg_sv_GW at 900 eV": 10.97}, "error_in_%": {"Hf and Hg at 400 eV": -26.8, "Hf_pv and Hg at 400 eV": 1.1, "Hf_sv_GW and Hg_sv_GW at 900 eV": 2.2}}, {"distance_Å": 2.0, "all_electrons_eV": 4.431, "VASP_eV": {"Hf and Hg at 400 eV": 3.683, "Hf_pv and Hg at 400 eV": 4.508, "Hf_sv_GW and Hg_sv_GW at 900 eV": 4.45}, "error_in_%": {"Hf and Hg at 400 eV": -16.9, "Hf_pv and Hg at 400 eV": 1.7, "Hf_sv_GW and Hg_sv_GW at 900 eV": 0.4}}, {"distance_Å": 2.2, "all_electrons_eV": 1.518, "VASP_eV": {"Hf and Hg at 400 eV": 1.369, "Hf_pv and Hg at 400 eV": 1.564, "Hf_sv_GW and Hg_sv_GW at 900 eV": 1.512}}, {"distance_Å": 2.4, "all_electrons_eV": 0.221, "VASP_eV": {"Hf and Hg at 400 eV": 0.22, "Hf_pv and Hg at 400 eV": 0.256, "Hf_sv_GW and Hg_sv_GW at 900 eV": 0.232}}]}, "run_times": ["a free atom's levels in PySCF, in r²SCAN and then Hartree–Fock, to choose its frozen core, 2 runs (1 atoms): 8 to 20 s each on 16 vCPUs (AMD EPYC).", "all-electron runs of a free atom in PySCF: a search of its configurations in r²SCAN, and then LDA, PBE0, ωB97M-V, Hartree–Fock, MP2 and CCSD(T), 2 runs (1 atoms): 48 to 657 s each on 16 vCPUs (AMD EPYC, Intel Xeon).", "all-electron runs of the pair at each distance in PySCF: a search of its configurations in r²SCAN, and then LDA, PBE0, ωB97M-V, Hartree–Fock, MP2 and CCSD(T) (2 atoms): 28,214 s on 32 vCPUs (Intel Xeon).", "a search of the pair's configurations, in all-electron Hartree–Fock in PySCF (2 atoms): 15,505 s on 32 vCPUs (Intel Xeon).", "all-electron runs of a free atom in PySCF, from each high-spin filling of its s and d orbitals: r²SCAN, LDA, PBE0, ωB97M-V, Hartree–Fock, MP2 and CCSD(T) (1 atoms): 282 s on 16 vCPUs (AMD EPYC).", "all-electron r²SCAN single points without spin in PySCF, of the pair and its atoms (2 atoms): 812 s on 16 vCPUs (AMD EPYC)."]}